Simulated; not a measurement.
{"formula": "Sr2CoCuP2", "space_group": "P-6m2", "property": "Bader charges", "method": {"name": "r²SCAN, with Bader's analysis of the density", "program": "our DFT code", "known_error": "In our tests on over 100 crystals, our DFT code's and VASP's mean charges of an element differed by 0.01 e in the median, and by about 0.3 e at most, in perchlorates, where our DFT code's match a calculation with all the electrons."}, "notes": ["Sites are numbered by element in the order of the structure's list, and are given only where an element's atoms differ by 0.05 e or more.", "A Bader charge is not an oxidation state: in a salt it's usually smaller, and in an alloy it also counts how the atoms share the space.", "Our own script averages the atoms' charges, and gives any maximum of the density on a bond between two like atoms of a non-metal or metalloid to those atoms.", "Electrons between the atoms, as in an electride, count as an atom's unless the density has a maximum there.", "The remaining notes are on the crystal's structure and ground state.", "r²SCAN puts the magnetic metals Cr, Fe and Co too low in energy beside many of their compounds, so one that has been made can seem unstable, most of all where that element is among its competing phases.", "r²SCAN can give a metal moments that are too large, or that the real one lacks, and can choose the wrong order."], "caution": "The crystal's structure or ground state is in some doubt; see the notes after the results.", "values": {"mean_charges_e": {"Sr": 1.4, "Co": 0.01, "Cu": -0.07, "P": -1.37}, "charges_of_unlike_sites_e": {"P1": -1.34, "P2": -1.4}, "mean_basin_volumes_Å3": {"Sr": 18.4, "Co": 17.5, "Cu": 16.9, "P": 26.8}}, "structure": {"cell": {"a": 4.074, "c": 8.673}, "sites": [["Sr", "2g", 0, 0, 0.2527], ["Co", "1c", "1/3", "2/3", 0], ["Cu", "1f", "2/3", "1/3", 0.5], ["P", "1d", "1/3", "2/3", 0.5], ["P", "1e", "2/3", "1/3", 0]], "relaxed_in": "r²SCAN", "starting_structure": "a calculated one from the Open Quantum Materials Database"}, "ground_state": {"method": "r²SCAN", "program": "our DFT code", "energy_above_hull_meV_per_atom": 84, "magnetic_order": "antiferromagnetic"}, "notes_on_the_results": {"notes": ["The remaining notes are on the crystal's structure and ground state.", "In its magnetic order, a distortion strains the crystal by up to 0.2% and shifts atoms by up to 0.07 Å, which is averaged out in the structure that is given.", "The ground state's bands, in r²SCAN, touch or overlap only slightly, and that functional can close a real gap."]}, "run_times": {"this_property": ["Our DFT code, r²SCAN single point with Bader charges (24 atoms, 384 k-points, spin-polarised): 4.1 min on 16 vCPUs (Intel Xeon)."]}}